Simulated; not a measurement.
{"formula": "SrCeBr6", "space_group": "C2/c", "property": "band gap", "method": {"name": "HSE06, without phonons or spin–orbit coupling, but for the values that name the coupling", "program": "dft", "known_error": "In our three tests on gaps that end in an empty f level, HSE06 without spin–orbit coupling lay 0 to 1.1 eV above the measured optical gap."}, "notes": ["Coordinates of k are in the reciprocal axes of the conventional cell.", "The remaining notes are on the crystal's structure and ground state.", "r²SCAN leaves the 4f electron of trivalent Ce at the Fermi level, which can make an insulator a metal. A partly filled 4f shell has several states in r²SCAN, and a calculation can end in one that is up to 0.1 eV per atom above the lowest."], "caution": "The crystal's structure or ground state is in some doubt; see the notes after the results.", "values": {"band_gap_eV": 2.57, "gap_type": "indirect, but nearly direct", "valence_top_at": "zone-boundary point k = (0, 1, 0)", "conduction_bottom_at": "Γ", "least_direct_gap_eV": 2.59, "least_direct_gap_at": "Γ", "band_gap_with_spin_orbit_eV": 2.48}, "structure": {"cell": {"a": 7.548, "b": 12.803, "c": 12.705, "beta": 101.76}, "sites": [["Sr", "4e", 0, 0.0812, 0.25], ["Ce", "4e", 0, 0.417, 0.25], ["Br", "8f", 0.108, 0.2627, 0.1217], ["Br", "8f", 0.1121, 0.4261, 0.627], ["Br", "8f", 0.1518, 0.0835, 0.6204]], "relaxed_in": "r²SCAN+rVV10", "starting_structure": "a guess, made by putting other elements into another crystal's structure, and relaxing or resizing it with learned potentials"}, "ground_state": {"method": "r²SCAN+rVV10", "program": "dft", "energy_above_hull_meV_per_atom": 42, "band_gap_eV": 1.4, "magnetic_order": "none"}, "notes_on_the_results": {"notes": ["The gap with spin–orbit coupling is HSE06's, less the 0.09 eV that the coupling takes from the gap in r²SCAN on this structure.", "The remaining notes are on the crystal's structure and ground state.", "Its Ce comes out tetravalent, with no moment, which is doubtful in a compound without N, O, F or Cl: in our tests Ce was trivalent in all 30 such compounds that had a gap and a measured structure, though most of their formulas ask for that. So the real crystal, if it exists, may have moments on Ce, and then a narrower gap or none, whatever the method's usual error."]}, "run_times": {"this_property": ["HSE06 single point with band energies (16 atoms, 30 k-points, bands at 6 k-points): 3.5 min on 32 vCPUs (Intel Xeon).", "r²SCAN single point (16 atoms, 18 k-points): 12 s on 4 vCPUs (AMD EPYC).", "r²SCAN single point (16 atoms, 63 k-points): 10 s on 16 vCPUs (AMD EPYC).", "r²SCAN single point with band energies, 2 runs (16 atoms, 18 k-points): 9 s (bands at 21 k-points) and 12 s (bands at 54 k-points) on 16 vCPUs (AMD EPYC).", "r²SCAN+SOC single point with band energies (16 atoms, 18 k-points, with a search for the band edges over many further k-points): 19 s on 16 vCPUs (AMD EPYC).", "Together these used 2.1 vCPU-hours.", "Of these, the runs added for a study of the band edges with spin–orbit coupling (methods run: r²SCAN, r²SCAN+SOC) used 14 vCPU-minutes.", "A calculation may also rest on runs that weren't added for it."]}}